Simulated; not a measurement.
{"formula": "HfTiO4", "space_group": "I4_1/a", "property": "Seebeck coefficient against doping and temperature", "of": {"carriers": "holes"}, "method": {"name": "Boltzmann equation at a constant relaxation time, on HSE06's bands with spin–orbit coupling, as our own script fitted them to its levels and r²SCAN's", "program": "The DFT code and BoltzTraP2 26.3.1"}, "notes": ["BoltzTraP2 interpolated the bands from 178 k-points that symmetry leaves distinct, and misses further points near the edges by about 1 meV.", "Each mass is that of one parabolic band with as many holes and the same conductivity or Seebeck coefficient.", "The values without an axis are for grains of all orientations side by side.", "While one sign of carrier conducts, the coefficient depends on how the relaxation time changes with energy, and not on its length. The second set of values has scattering in proportion to the density of states, which in doped crystals missed measurements by more, nearly always falling short, and sometimes had the wrong sign.", "Doping only moves the Fermi level in the static crystal's bands, which is crude at 10²¹ per cm³. Phonon drag and polarons are left out, and whether the crystal can be so doped or so heated isn't calculated.", "The remaining notes are on the crystal's structure and ground state.", "In a wide-gap oxide of Ti, V, Nb, Ta, Mo or W, the gap in r²SCAN is typically 0 to 15% below the measured edge of absorption, by our tests."], "caution": "Some of these results are doubtful; see the notes after them.", "structure": {"origin_choice": 2, "cell": {"a": 4.944, "c": 10.421}, "sites": [["Hf", "4a", 0, 0.25, 0.125], ["Ti", "4b", 0, 0.25, 0.625], ["O", "16f", 0.1862, 0.0172, 0.2885]], "relaxed_in": "r²SCAN", "starting_structure": "a calculated one from the Alexandria database"}, "values": {"net_doping_per_cm3": [1e+18, 1e+19, 1e+20, 1e+21], "seebeck_coefficient_microvolt_per_K": {"300 K": [650, 452, 261, 119], "600 K": [776, 578, 382, 204], "900 K": [835, 636, 439, 247]}, "seebeck_coefficient_with_scattering_by_density_of_states_microvolt_per_K": {"300 K": [575, 378, 187, 39], "600 K": [682, 484, 288, 114], "900 K": [751, 552, 356, 170]}, "seebeck_coefficient_by_axis_microvolt_per_K": {"a": {"300 K": [647, 450, 258, 114], "600 K": [768, 569, 373, 194], "900 K": [824, 626, 428, 236]}, "c": {"300 K": [659, 462, 272, 138], "600 K": [803, 605, 410, 230], "900 K": [862, 664, 466, 274]}}, "conductivity_over_relaxation_time_1e18_per_ohm_m_s": {"300 K": [0.013, 0.13, 1.2, 10], "600 K": [0.01, 0.099, 0.98, 9.0], "900 K": [0.008, 0.08, 0.8, 7.5]}, "conductivity_over_relaxation_time_by_axis_1e18_per_ohm_m_s": {"a": {"300 K": [0.015, 0.15, 1.5, 12], "600 K": [0.011, 0.11, 1.1, 9.9], "900 K": [0.0087, 0.086, 0.86, 8.0]}, "c": {"300 K": [0.0081, 0.081, 0.8, 7.2], "600 K": [0.0074, 0.073, 0.73, 7.1], "900 K": [0.0068, 0.068, 0.68, 6.6]}}, "fermi_level_below_the_valence_band_top_eV": {"300 K": [-0.13, -0.07, -0.01, 0.09], "600 K": [-0.33, -0.21, -0.09, 0.05], "900 K": [-0.56, -0.38, -0.2, -0.01]}, "conductivity_mass_in_electron_masses": {"300 K": [2.2, 2.2, 2.3, 2.7], "600 K": [2.8, 2.8, 2.9, 3.1], "900 K": [3.5, 3.5, 3.5, 3.7]}, "seebeck_mass_in_electron_masses": {"300 K": [3.4, 3.4, 3.5, 4.5], "600 K": [4.5, 4.5, 4.5, 5.0], "900 K": [4.7, 4.7, 4.7, 4.8]}, "highest_power_factor_over_relaxation_time_1e10_W_per_m_K2_s": {"300 K": 15, "600 K": 37, "900 K": 46}, "doping_at_that_power_factor_per_cm3": {"300 K": 1e+21, "600 K": 1e+21, "900 K": 1e+21}, "seebeck_coefficient_at_that_power_factor_microvolt_per_K": {"300 K": 119, "600 K": 204, "900 K": 247}, "gap_of_these_bands_eV": 4.96}, "ground_state": {"method": "r²SCAN", "program": "dft", "energy_above_hull_meV_per_atom": 19, "magnetic_order": "none"}, "notes_on_the_results": {"notes": ["The bands are r²SCAN's, corrected by a fit to HSE06's own levels at 38 k-points. Near the edges the fit misses a point that is left out of it by about 3 meV, on average.", "The bands have a gap of 4.96 eV, against a gap of 3.70 eV in r²SCAN with spin–orbit coupling.", "Within 0.3 eV of their top, the valence bands have maxima at the zone-boundary point k = (0, 0, 1) (one valley, shared by 2 bands). Here k is in the reciprocal axes of the conventional cell. Valleys with a barrier of under 15 meV between them count as one.", "The highest power factor is sought among the dopings of 10¹⁷ to 10²¹ per cm³ that give the coefficient the carriers' own sign, and leave the Fermi level within 0.5 eV of the gap. At 300, 600 and 900 K it is still rising at one of those limits."], "on_the_method": {"known_error": "In our only tests with gaps over 1 eV in r²SCAN, on three oxides and TiCoSb, whose gaps reach 2.2 eV, it fell short of all 14 measured coefficients, typically by a third."}}, "run_times": {"this_property": ["r²SCAN+SOC single point with band energies, 6 runs (12 atoms, 75 k-points): from 8 s (bands at 14 k-points) to 16 s (bands at 70 k-points) on 16 vCPUs (AMD EPYC), summing to 68 s.", "Gaussian-process model of a hybrid's correction to the bands, 3 runs: 1 s each on 4 vCPUs (Intel Xeon), summing to 3 s.", "HSE06+SOC single point with band energies, 2 runs (12 atoms, 32 k-points, light settings): 86 s (bands at 18 k-points) and 1.9 min (bands at 12 k-points) on 16 vCPUs (AMD EPYC).", "BoltzTraP2, band interpolation and Boltzmann transport (12 atoms, 12 bands, 178 irreducible k-points): 9 s on 4 vCPUs (AMD EPYC).", "BoltzTraP2, band interpolation and search for valleys (12 atoms, 12 bands, 178 irreducible k-points): 3 s on 4 vCPUs (AMD EPYC).", "Together these used 72 vCPU-minutes."]}}